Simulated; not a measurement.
{"formula": "Pu2H5", "space_group": "I4_1/amd", "property": "magnetic ground state among collinear orders", "method": {"name": "r²SCAN", "program": "dft", "known_error": "On compounds of Ce, Yb and the actinides in our tests, it told rightly whether a magnet has a net moment or is an antiferromagnet in 29 of 41, and gave moments to 30 of 43 that have no magnetic order."}, "notes": ["The moments are spins alone, and a site's is that within a sphere whose radius is about 0.4 of its atom's shortest bond.", "The values with spin–orbit coupling rest on a further run, with no atom moved and the spins started along c. All the others leave it out. A small change in an actinide's spin doesn't show that the coupling matters little.", "A partly filled 5f shell has several states in r²SCAN, and a calculation can end in one that is up to 0.1 eV per atom above the lowest, with another gap and another ranking of the magnetic orders. In our tests, r²SCAN's volumes for metals with moments on plutonium ran from 6% too small to 10% too large.", "The moments on plutonium are the spins alone, without the orbital moment, which opposes the spin and is usually as large or larger. The real moments on plutonium, and their order, may be quite different, and in many such metals they vanish. With five 5f electrons plutonium's real moment is about 1 μB at most, and with six it is zero, so a larger spin here doesn't mean a larger real moment.", "The fillings of the 5f orbitals in these states weren't compared, so some of the difference between them may not be a coupling of the spins.", "DFT can miss strong correlation in the 5f bands of plutonium, so the real states at the Fermi level may be quite different.", "r²SCAN can give a metal moments that are too large, or that the real one lacks, and can choose the wrong order."], "caution": "Some of these results are doubtful; see the notes after them.", "values": {"magnetic_order": "antiferromagnetic", "kind_of_order_is_decided_in_this_method": true, "net_moment_μB_per_formula_unit": 0.0, "site_moments_μB": {"Pu": [4.46, -4.46, 4.44, -4.44]}, "with_spin_orbit": {"sizes_of_spin_moments_μB": {"Pu": 4.24}}, "without_it_on_the_same_k_points": {"sizes_of_spin_moments_μB": {"Pu": 4.45}}, "list_of_orders": [{"order": "the ground state's order (spins opposed in none of the Pu–Pu pairs at 3.60 Å, half at 3.78 Å and half at 3.80 Å)", "energy_meV_per_magnetic_atom": -18.9}, {"order": "parallel spins", "energy_meV_per_magnetic_atom": 0}, {"order": "spins opposed in half of the Pu–Pu pairs at 3.60 Å, half at 3.78 Å and none at 3.80 Å", "energy_meV_per_magnetic_atom": 2.5}, {"order": "spins opposed in half of the Pu–Pu pairs at 3.60 Å, half at 3.78 Å and half at 3.80 Å", "energy_meV_per_magnetic_atom": 4.7}, {"order": "spins opposed in all of the Pu–Pu pairs at 3.60 Å, all at 3.78 Å and none at 3.80 Å", "energy_meV_per_magnetic_atom": 32}]}, "structure": {"origin_choice": 2, "cell": {"a": 5.34, "c": 10.636}, "sites": [["Pu", "8e", 0, 0.25, 0.1138], ["H", "4a", 0, 0.75, 0.125], ["H", "16f", 0.2783, 0, 0]], "relaxed_in": "r²SCAN", "starting_structure": "a calculated one, made by putting other elements into a structure from the Materials Project or the Crystallography Open Database and relaxing it with the learned potential PET-OMat"}, "ground_state": {"method": "r²SCAN", "program": "dft", "energy_above_hull_meV_per_atom": 8}, "notes_on_the_results": {"notes": ["By their coarse meshes of k-points, the list's energies can be several meV off.", "Spins are parallel out to 3.60 Å, and opposed in half of the Pu–Pu pairs at 3.77 Å and in half at 3.78 Å.", "This is the lowest state found from 11 collinear starts. The list's distances and energies, per Pu, are from rougher runs with fewer k-points, on the structure relaxed from parallel spins. With the two compared states relaxed and with the full k-points, this state lies 20 meV per Pu below parallel spins. The list leaves out further states, from +16.3 up.", "In its magnetic order, a distortion shifts atoms by up to 0.01 Å, which is averaged out in the structure that is given."]}}